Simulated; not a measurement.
{"title": "Selective deposition: binding and first reactions of BuSH [butanethiol] on bare NiSi(010), in the setting Pnma, whose b is the shortest axis", "notation": "A star marks what is bound to the surface.", "series": [{"series": "Selective deposition: BuSH [butanethiol] on each surface", "what_changes": "the surface"}, {"series": "Selective deposition: each inhibitor on bare NiSi(010), in the setting Pnma, whose b is the shortest axis", "what_changes": "the inhibitor"}], "method": {"slab": "The slab was cut from the bulk crystal, with 5 atomic layers. The lowest 2 are held at the bulk's places. For this record DFT relaxed all but the 32 held atoms of the slab's 80 (Ni₄₀Si₄₀), in a periodic cell of 10.18 by 11.09 Å at 90° (1.13 nm²) that is 27.5 Å high.", "dft": "Plane-wave PAW DFT, with a cutoff of 510 eV (around which the plane waves fade out), a 3×3 mesh of k-points shifted from Γ by 0.5 and 0.5 of a step, Gaussian smearing of 0.2 eV and a dipole correction. Each gas is one molecule in a box, at the same cutoff. Structures were converged on r²SCAN+rVV10's own forces, to 0.03 eV/Å unless a doubt says otherwise, by our optimiser, in which a learned potential only chooses the next point. Each energy is then a single point with a search for lower electronic states, magnetic ones included. The values in optB88-vdW, rev-vdW-DF2 and RPBE are such single points on r²SCAN+rVV10's structures, and not those methods' own minima or saddles. RPBE has no dispersion term, so can put a state that dispersion binds, as it does a large adsorbed molecule, far too high.", "search_for_poses": "Poses of the whole molecule were proposed by the learned potential PET-MAD-S 1.6.0 and another learned potential, from 240 starts and by brief heating. DFT relaxed 7 of the lowest. The bound state is the lowest that stayed whole, of those and of the reactions' own starts, and a lower one may exist.", "search_for_reactions": "The sorts of reaction were chosen by rule, from the molecule's groups and the face's sites. Each was searched with the potential PET-MAD (PET-MAD-S 1.6, learned from r²SCAN without spin), with D3(BJ) added, from many docked starts at a few sites of each kind and from the lowest poses, by climbing from half-made bonds and by driving them. DFT followed the likeliest paths of the likeliest sorts, going by their tops and by how firmly their products are held. A product is its own path's, and a lower one may lie at another site. A saddle has a negative curvature in DFT, and was followed down on both sides. No barrier was searched for between the gas, the bound state and a path's own start. A lower path, or another reaction altogether, may exist.", "warnings": "The optimiser's points go through the program's interface for dynamics, which can warn of a trajectory's energy whenever the search jumps to an unrelated structure. A real change of electronic state at a given structure shows against its single point, and is then listed as a doubt.", "states": "All of these are r²SCAN+rVV10's, unless a key names another method. An atom's number is its place in the cell, and a bonded neighbour is any atom within about 1.3 times the sum of the covalent radii, which at a saddle can be a mere contact. Energies count from the surface before the step, with any arriving gas far away. An imaginary wavenumber is from DFT's curvature along a direction that the optimiser's model gave, so its size is a lower limit. Where a molecule has no bound empty level, its LUMO is a state of its box. A d band's centre is taken from 10 eV below the Fermi level to 5 eV above. The dipole is the whole cell's, and is positive where its positive end is on top. Lists of vibrations hold the other atoms still, and so can give a smaller imaginary one. Positions are those of the molecule and the atoms that hold it, with the vacuum along +z."}, "known_errors": ["This method's transition states missed our check against measurements: r²SCAN+rVV10 put 18 of 19, mostly of small molecules on silicon and metals, lower against the gas than experiments do, and was off by 0.38 eV on average (76% of their mean size, or 3.7 decades in a rate at 250 °C), and rev-vdW-DF2 by 0.30 eV (59%). A second check judged r²SCAN+rVV10's mean errors by pass marks that we fixed beforehand. Its measurements are mostly of small molecules, and its desorptions mostly of weakly bound ones, near 200 K. The 55 free-energy barriers to desorption from metals were 22% off, mostly too high, which passes, but is no better than guessing one value for all (rev-vdW-DF2 was 30% off, mostly too low, and misses). Without Au and Ag r²SCAN+rVV10's error is 32%, which would miss. The 31 on bare oxides and graphite were 18% off, which passes (rev-vdW-DF2 was 29% off, and misses). The 20 prefactors of desorption were 1.5 decades off, mostly too high, which only just passes, but is no better than guessing one value for all. The 16 free-energy barriers to a first reaction on metals were 26% off, mostly too low, which misses (rev-vdW-DF2 was 26% off, mostly too low, and misses). The 14 free-energy barriers to a layer's decomposition on metals were 51% off, mostly too high, which misses, and is no better than guessing one value for all (rev-vdW-DF2 was 50% off, and misses). The worst was four times too high, in a perfect layer that left its fragments no free site, and 3 more layers gave no value. The 10 chances that a precursor reacts at a collision were 4.2 decades off, too high in 8, which misses, and is no better than guessing one value for all (rev-vdW-DF2 was 4.0 decades off, too high in 8, and misses). About half of those references are our estimates from the dose that saturates a face, whereas the calculation is for its best site. The 12 chances that H₂ or CH₄ reacts at a collision with a metal were 1.6 decades off, too high in 12, which passes (rev-vdW-DF2 was 1.0 decades off, too high in 10, and passes). The 43 full layers' densities were 27% off, which misses. On metals the outcome was right for 42 of 43 molecules that react on heating, and 18 of 27 that leave whole, which misses. Another 5 of its slowest cases hadn't ended. No rate was checked for a precursor of Mo, Ru or Hf, on a native oxide, or for any precursor on a layer.", "In r²SCAN+rVV10, 39 bound states moved by 0.02 eV on average (1% of the binding), and by 0.2 eV at most. The tops of 34 fastest reactions moved by 0.11 eV (11% of the barrier): four were lower by 0.1 to 0.5 eV, and three were higher, the worst by 0.8 and 1.2 eV. Once a slower reaction's top fell by 0.5 eV, which made it the fastest. Both searches share their potentials and their rules for sites, so they can miss the same path.", "Outside the rates, energies are electronic ones, extrapolated to no smearing, with no zero-point, thermal or entropy terms and no spin–orbit coupling. They hold for this slab and coverage, and the slab's size wasn't varied for this case.", "The face is one ideal slab, without steps, defects or impurities other than any that its description names, and it carries one such molecule in each cell.", "These are calculated steps on ideal slabs, and no forecast of whether or where a film grows, even where the methods agree. A rule that we built on such steps called 22 of 50 published cases of selective deposition rightly (44%), where always saying “no selectivity” gets 25.", "The NiSi(010) slab isn't in its lowest form. The values here count from the slab as it was prepared, unless they say otherwise. We didn't test whether a state has taken a lower form."], "binding": {"value": {"quantity": "adsorption energy, which is negative where it binds. With its sign turned it's the barrier to desorption, if none lies in the way of adsorption", "eV": {"r²SCAN+rVV10": -1.36, "optB88-vdW": -1.2, "rev-vdW-DF2": -1.17, "RPBE": -0.12}, "agreement": "The slab's 3 methods with dispersion agree on the sign, and span 0.19 eV, or 14% of r²SCAN+rVV10's value. RPBE, without dispersion, has the same sign as r²SCAN+rVV10."}, "relaxed_poses_above_the_lowest_in_r²SCAN+rVV10_eV": "0.00, 0.00, 0.01, 0.01, 0.01, 0.02, 0.05. These are the relaxations' own energies, before any search for a lower magnetic state.", "held_by": "1 bond between its S and the face's Ni", "shortest_distances_Å": {"its S to the face's Ni": 2.25}, "states": {"the surface alone": {"bonded_neighbours_Å": {"Ni66": "Si62 2.19, Si77 2.22, Si58 2.25, Si74 2.33", "Ni69": "Si59 2.19, Si75 2.22, Si61 2.25, Si78 2.33"}, "bader_charges_e": {"Ni66": -0.53, "Ni69": -0.53}, "work_function_eV": 4.78, "d_band_centres_from_the_fermi_level_eV": {"Ni66": -2.07, "Ni69": -2.07}, "dipole_e_Å": 0.1}, "the free molecule": {"bonded_neighbours_Å": {"S85": "H95 1.34, C84 1.82", "H87": "C81 1.09"}, "bader_charges_e": {"S85": 0.0, "H87": -0.02}, "homo_lumo_gap_eV": {"r²SCAN+rVV10": 5.37}}, "the bound molecule": {"bonded_neighbours_Å": {"Ni66": "Si77 2.25, Si62 2.28, Si58 2.35, Si74 2.36, S85 2.25", "Ni69": "Si59 2.20, Si75 2.23, Si61 2.25, Si78 2.33", "S85": "H95 1.35, C84 1.83, Ni66 2.25", "H87": "C81 1.10"}, "bader_charges_e": {"Ni66": -0.29, "Ni69": -0.52, "S85": 0.01, "H87": -0.03, "sum over the atoms from the gas": 0.06}, "work_function_eV": 3.93, "dipole_e_Å": 0.63}}, "vibrations": {"method": "r²SCAN+rVV10, harmonic, with imaginary wavenumbers written as negative", "moving_atoms": "C4H10S", "zero_point_energy_less_the_reactants_eV": 0.02, "wavenumbers_per_cm": [3100, 3076, 3056, 3037, 3019, 2998, 2990, 2952, 2942, 2598, 1486, 1475, 1461, 1458, 1447, 1386, 1369, 1324, 1317, 1293, 1236, 1216, 1129, 1070, 1066, 1036, 923, 913, 848, 774, 721, 716, 514, 388, 327, 246, 222, 168, 150, 124, 90, 67, 65, 52, 31]}, "positions_Å": "Si58 1.04 10.50 11.23; Si59 5.96 16.26 10.91; Si61 3.51 14.44 11.17; Si62 3.36 8.71 10.98; Ni66 2.43 9.56 12.88; Ni69 4.98 15.31 12.64; Si74 1.68 7.35 12.53; Si75 6.68 13.87 12.61; Si77 4.10 11.02 12.46; Si78 4.28 6.44 12.58; C81 4.19 14.62 16.00; C82 2.93 13.78 16.14; C83 3.13 12.36 15.62; C84 1.82 11.59 15.57; S85 2.08 9.85 15.09; H86 5.04 14.17 16.53; H87 4.48 14.70 14.94; H88 4.05 15.63 16.38; H89 2.12 14.26 15.58; H90 2.61 13.75 17.19; H91 3.56 12.41 14.61; H92 3.85 11.83 16.25; H93 1.13 12.04 14.84; H94 1.34 11.57 16.55; H95 0.80 9.47 15.21"}, "reactions": [{"sort": "scission of its S–H bond", "equation": "BuSH → SBu* + H*, by S–H scission", "reacting_bonds": {"where_the_path's_search_began": "with the molecule's H brought to a Si atom bonded to four Ni and one Si, and its S to a Si atom bonded to four Ni and one Si", "bonds_to_break": ["S85–H95"], "pairs_that_the_search_drew_together": ["H95–Si75", "S85–Si79"]}, "outcome": "One saddle was found on the path.", "values": [{"quantity": "barrier, from the bound molecule to the highest saddle", "eV": {"r²SCAN+rVV10": 0.08, "optB88-vdW": 0.03, "rev-vdW-DF2": 0.04, "RPBE": 0.05}, "agreement": "The slab's 3 methods with dispersion span 0.05 eV, about a value near zero."}, {"quantity": "energy of the highest saddle, from the reactants apart", "eV": {"r²SCAN+rVV10": -1.28, "optB88-vdW": -1.18, "rev-vdW-DF2": -1.13, "RPBE": -0.07}, "agreement": "The slab's 3 methods with dispersion agree on the sign, and span 0.15 eV, or 12% of r²SCAN+rVV10's value. RPBE, without dispersion, has the same sign as r²SCAN+rVV10."}, {"quantity": "reaction energy with all the products on the surface, from the reactants apart", "eV": {"r²SCAN+rVV10": -2.49, "optB88-vdW": -2.26, "rev-vdW-DF2": -2.16, "RPBE": -1.09}, "agreement": "The slab's 3 methods with dispersion agree on the sign, and span 0.33 eV, or 13% of r²SCAN+rVV10's value. RPBE, without dispersion, has the same sign as r²SCAN+rVV10."}], "states": [{"state": "the path's start", "is": "a minimum", "energy_eV": -1.34, "lengths_Å": {"S85–H95": 1.36, "H95–Si75": 3.22, "S85–Si79": 2.34}, "bonded_neighbours_Å": {"Si75": "Ni69 2.23, Ni55 2.37, Ni67 2.37, Ni51 2.40, Si63 2.48", "Si79": "Ni68 2.24, Ni55 2.33, Ni72 2.36, Ni49 2.37, S85 2.34, Si58 2.44", "S85": "H95 1.36, C84 1.83, Si79 2.34", "H95": "S85 1.36"}, "bader_charges_e": {"Si75": 0.19, "Si79": 0.58, "S85": -0.17, "H95": 0.03, "sum over the atoms from the gas": -0.03}, "work_function_eV": 3.69, "dipole_e_Å": 0.78}, {"state": "the saddle", "is": "a saddle", "energy_eV": -1.28, "lengths_Å": {"S85–H95": 1.48, "H95–Si75": 2.16, "S85–Si79": 2.3}, "imaginary_wavenumber_per_cm": 233, "bonded_neighbours_Å": {"Si75": "Ni69 2.27, Ni67 2.43, Ni55 2.44, Ni51 2.47, Si63 2.49", "Si79": "Ni68 2.25, Ni55 2.35, Ni72 2.36, Ni49 2.39, S85 2.30, Si58 2.46", "S85": "H95 1.48, C84 1.83, Si79 2.30", "H95": "S85 1.48"}, "bader_charges_e": {"Si75": 0.14, "Si79": 0.63, "S85": -0.36, "H95": 0.09, "sum over the atoms from the gas": -0.18}, "work_function_eV": 3.85, "dipole_e_Å": 0.69}, {"state": "the path's end", "is": "a minimum", "energy_eV": -2.49, "lengths_Å": {"S85–H95": 3.1, "H95–Si75": 1.49, "S85–Si79": 2.15}, "bonded_neighbours_Å": {"Si75": "H95 1.49, Ni69 2.28, Ni51 2.39, Ni55 2.44, Ni67 2.45, Si63 2.48", "Si79": "S85 2.15, Ni68 2.28, Ni49 2.40, Ni55 2.40, Ni72 2.44, Si58 2.47", "S85": "C84 1.84, Si79 2.15", "H95": "Si75 1.49"}, "bader_charges_e": {"Si75": 0.88, "Si79": 0.86, "S85": -0.72, "H95": -0.67, "sum over the atoms from the gas": -1.35}, "work_function_eV": 4.36, "dipole_e_Å": 0.37}], "vibrations_at_its_top": {"method": "r²SCAN+rVV10, harmonic, with imaginary wavenumbers written as negative", "moving_atoms": "C4H10SSi2", "zero_point_energy_less_the_reactants_eV": -0.08, "wavenumbers_per_cm": [3096, 3084, 3073, 3040, 3027, 3020, 3003, 2994, 2792, 1490, 1485, 1474, 1446, 1410, 1398, 1366, 1321, 1312, 1275, 1243, 1216, 1159, 1113, 1066, 1057, 1028, 930, 907, 882, 762, 703, 699, 587, 394, 358, 347, 333, 292, 267, 251, 229, 207, 175, 150, 133, 101, 77, 53, 35, -18, -231]}, "positions_Å": {"the saddle": "Ni49 10.16 1.70 11.21; Ni51 5.12 1.67 11.26; Ni55 7.64 1.10 11.22; Si58 11.11 -0.50 11.19; Si63 8.49 3.31 11.17; Ni67 7.54 4.96 12.56; Ni68 7.51 -1.45 12.63; Ni69 5.02 4.16 12.63; Ni72 10.09 -2.14 12.48; Si75 6.73 2.68 12.83; Si79 9.20 0.04 12.63; C81 5.17 -1.84 16.26; C82 6.61 -1.44 16.54; C83 7.15 -0.43 15.53; C84 8.58 -0.04 15.83; S85 9.36 1.13 14.65; H86 4.51 -0.96 16.26; H87 5.08 -2.31 15.28; H88 4.81 -2.54 17.01; H89 7.25 -2.32 16.53; H90 6.70 -1.00 17.55; H91 7.09 -0.90 14.52; H92 6.50 0.45 15.47; H93 9.24 -0.91 15.83; H94 8.65 0.44 16.81; H95 8.16 1.88 14.25", "the path's end": "Ni49 10.17 1.69 11.21; Ni51 5.12 1.67 11.28; Ni55 7.66 1.08 11.22; Si58 11.09 -0.52 11.19; Si63 8.51 3.28 11.21; Ni67 7.53 4.97 12.49; Ni68 7.54 -1.45 12.64; Ni69 4.99 4.21 12.60; Ni72 10.09 -2.20 12.46; Si75 6.68 2.69 12.78; Si79 9.24 0.07 12.73; C81 5.69 -2.38 16.31; C82 7.21 -2.23 16.31; C83 7.66 -0.96 15.62; C84 9.17 -0.76 15.64; S85 9.73 0.72 14.72; H86 5.22 -1.55 16.84; H87 5.30 -2.39 15.29; H88 5.38 -3.31 16.80; H89 7.66 -3.09 15.81; H90 7.59 -2.23 17.34; H91 7.31 -0.99 14.56; H92 7.16 -0.08 16.04; H93 9.68 -1.63 15.23; H94 9.52 -0.61 16.66; H95 7.04 2.15 14.12"}}, {"sort": "scission of one of its C–H bonds", "equation": "BuSH → C₄H₉S* + H*, by C–H scission", "reacting_bonds": {"where_the_path's_search_began": "at a C bonded to two C and two H, over one Ni atom", "bonds_to_break": ["C83–H91"], "pairs_that_the_search_drew_together": ["H91–Ni68", "C83–Ni68"]}, "outcome": "One saddle was found on the path. DFT relaxed another start to a lower form of the product than the path's end, and that gives the reaction energy. No way to it was joined.", "values": [{"quantity": "barrier, from the bound molecule to the highest saddle", "eV": {"r²SCAN+rVV10": 1.14, "optB88-vdW": 1.19, "rev-vdW-DF2": 1.11, "RPBE": 1.36}, "agreement": "The slab's 3 methods with dispersion span 0.08 eV, or 7% of r²SCAN+rVV10's value."}, {"quantity": "energy of the highest saddle, from the reactants apart", "eV": {"r²SCAN+rVV10": -0.22, "optB88-vdW": -0.02, "rev-vdW-DF2": -0.06, "RPBE": 1.24}, "agreement": "The slab's 3 methods with dispersion agree on the sign, and span 0.20 eV, or 91% of r²SCAN+rVV10's value. RPBE, without dispersion, has the opposite sign to r²SCAN+rVV10."}, {"quantity": "reaction energy with all the products on the surface, from the reactants apart", "eV": {"r²SCAN+rVV10": -2.05, "optB88-vdW": -1.67, "rev-vdW-DF2": -1.66, "RPBE": -0.35}, "agreement": "The slab's 3 methods with dispersion agree on the sign, and span 0.39 eV, or 19% of r²SCAN+rVV10's value. RPBE, without dispersion, has the same sign as r²SCAN+rVV10."}], "states": [{"state": "the saddle", "is": "a saddle", "energy_eV": -0.22, "lengths_Å": {"C83–H91": 1.61, "H91–Ni68": 1.51, "C83–Ni68": 2.17}, "imaginary_wavenumber_per_cm": 787, "bonded_neighbours_Å": {"Ni68": "H91 1.51, C83 2.17, Si79 2.28, Si64 2.31, Si76 2.37, Si60 2.43", "C83": "H92 1.10, C84 1.53, C82 1.54, Ni68 2.17", "H91": "Ni68 1.51"}, "bader_charges_e": {"Ni68": -0.2, "C83": -0.13, "H91": -0.04, "sum over the atoms from the gas": -0.26}, "work_function_eV": 3.81, "dipole_e_Å": 0.71, "other_bonds_since_the_reactants": "Si79–S85 formed"}, {"state": "the products together on the surface", "bonded_neighbours_Å": {"Ni68": "Si64 2.19, Si79 2.21, Si60 2.24, Si76 2.34", "C83": "H92 1.10, C84 1.52, C82 1.54, Si77 1.96", "H91": "Si73 1.50"}, "bader_charges_e": {"Ni68": -0.55, "C83": -0.6, "H91": -0.69}, "work_function_eV": 3.9, "dipole_e_Å": 0.65}]}], "other_sorts_that_were_searched": [{"sort": "scission of its C–S bond", "equation": "BuSH → SH* + C₄H₉*", "outcome": "The potential ranked it behind those above, so DFT didn't follow it."}], "rates": {"about": "Rates are by transition-state theory, from each named method's energies on r²SCAN+rVV10's structures, with a value for each temperature. The spread is the range of the methods' logarithms. rev-vdW-DF2 and optB88-vdW are close kin, so their agreement shows little. Gases are ideal, with their translation, rigid rotation, symmetry number and spin. Calculated vibrations are r²SCAN+rVV10's harmonic ones, of the whole molecule and of the surface's light atoms that it engages. A small imaginary one counts as real, and any under 50 cm⁻¹ is raised to that. Estimated vibrations come from a rule of ours, which turns a gas's rigid motions into soft vibrations and is fitted to calculated ones, so their prefactors are only typical ones. On 919 calculated states, most of them outside that fit, it misses the free energy's thermal part by 12% on average (about 13-fold in a rate at 280 °C), and by far more with bulky ligands, so it's shifted to match a like calculated state where there is one. Every site is taken to cover 0.2 nm², to match the calculated one, to ignore its neighbours and to trap each molecule that strikes it while it's empty. Desorption follows from that by detailed balance. “At once” marks a constant over kT/h, about 10¹³ s⁻¹, where this theory fails and no spread is given. A reaction's rate is how fast an unreacted site is converted for good, if that were its only reaction. A product can fall back until its by-product leaves, or until a further step uses it up, which is assumed to take a second. Only the time that a site spends unreacted is counted, so a rate can exceed that step's. An H atom that splits off an arriving molecule on a metal is assumed not to return. The rate includes the wait for a molecule, so it can't exceed the collisions, and methods that all reach that limit may still differ on the barrier. Tunnelling, other conformers and a weakly bound molecule's free gliding are left out, so the spread isn't the whole error. These are single steps on an ideal face, and not rates of growth.", "celsius": [150, 250, 350, 450], "gas_pressure_Pa": 10, "log10_collisions_with_a_site_per_second": [4.4, 4.4, 4.3, 4.3], "the_whole_molecule": {"vibrations": "calculated", "entropy_of_adsorption_J_per_mol_K_at_250_C_and_1_bar": -180, "desorption": {"log10_prefactor_per_second_at_250_C": 17.5, "arrhenius_activation_energy_eV_at_250_C": {"r²SCAN+rVV10": 1.27, "rev-vdW-DF2": 1.08, "optB88-vdW": 1.12}, "log10_rate_constant_per_second": {"r²SCAN+rVV10": [2.4, 5.3, 7.3, 8.6], "rev-vdW-DF2": [4.6, 7.1, 8.8, 10.0], "optB88-vdW": [4.2, 6.8, 8.5, 9.7], "spread": [2.2, 1.8, 1.5, 1.4]}}, "log10_share_of_sites_taken_if_it_did_not_react": {"r²SCAN+rVV10": [0.0, -1.0, -2.9, -4.3], "rev-vdW-DF2": [-0.4, -2.7, -4.4, -5.6], "optB88-vdW": [-0.2, -2.4, -4.2, -5.4], "spread": [0.4, 1.7, 1.5, 1.3]}}, "reactions": [{"equation": "BuSH → SBu* + H*, by S–H scission", "note": "By r²SCAN+rVV10 at 450 °C its H could return within a second, so its rate holds only if that H is carried off.", "vibrations": "calculated", "over_its_transition_state_from_the_bound_molecule": {"log10_prefactor_per_second_at_250_C": 12.7, "log10_rate_constant_per_second": {"r²SCAN+rVV10": [12.8, 12.8, 12.7, 12.7], "rev-vdW-DF2": ["at once", "at once", 13.0, 13.0], "optB88-vdW": ["at once", "at once", "at once", 13.1], "spread": [null, null, null, 0.4]}}, "log10_reverse_rate_constant_per_second": {"r²SCAN+rVV10": [-0.7, 2.0, 3.8, 5.1], "rev-vdW-DF2": [1.4, 3.7, 5.2, 6.3], "optB88-vdW": [0.8, 3.1, 4.8, 5.9], "spread": [2.1, 1.7, 1.4, 1.2]}, "log10_chance_that_a_colliding_molecule_reacts_before_it_leaves": {"r²SCAN+rVV10": [0.0, 0.0, 0.0, 0.0], "rev-vdW-DF2": [0.0, 0.0, 0.0, 0.0], "optB88-vdW": [0.0, 0.0, 0.0, 0.0], "spread": [0.0, 0.0, 0.0, 0.0]}, "log10_rate_per_site_per_second_if_it_were_the_only_reaction": {"r²SCAN+rVV10": [4.4, 4.4, 4.3, 4.3], "rev-vdW-DF2": [4.4, 4.4, 4.3, 4.3], "optB88-vdW": [4.4, 4.4, 4.3, 4.3], "spread": [0.0, 0.0, 0.0, 0.0]}}, {"equation": "BuSH → C₄H₉S* + H*, by C–H scission", "note": "By r²SCAN+rVV10 at 450 °C its H could return within a second, so its rate holds only if that H is carried off.", "vibrations": "calculated and estimated", "over_its_transition_state_from_the_bound_molecule": {"log10_prefactor_per_second_at_250_C": 12.7, "log10_rate_constant_per_second": {"r²SCAN+rVV10": [0.7, 3.0, 4.6, 5.7], "rev-vdW-DF2": [1.1, 3.3, 4.8, 5.9], "optB88-vdW": [0.2, 2.6, 4.2, 5.4], "spread": [0.9, 0.7, 0.6, 0.5]}}, "log10_rate_per_site_per_second_if_it_were_the_only_reaction": {"r²SCAN+rVV10": [0.7, 2.0, 1.6, 1.4], "rev-vdW-DF2": [0.7, 0.6, 0.4, 0.3], "optB88-vdW": [0.0, 0.2, 0.0, 0.0], "spread": [0.7, 1.8, 1.6, 1.4]}}]}, "notes_on_the_results": {"doubts": ["This five-layer slab takes a (1×2) distortion of up to 0.5 Å, which is calculated and not a measured one, and an adsorbate can change it."]}, "run_times": ["placing of the adsorbate's starts, by geometry alone: 4 s on 4 vCPUs (AMD EPYC).", "relaxations with a learned potential, and not DFT, 2 runs (95 atoms): 2 to 32 s each on one shared H100.", "anneals by molecular dynamics, and relaxations with a learned potential, and not DFT, 3 runs (95 atoms): 38 to 66 s each on one shared H100.", "search for poses with the learned potential PET-MAD-S 1.6.0 and D3 (95 atoms): 810 s on 16 vCPUs (Intel Xeon).", "r²SCAN+rVV10 relaxation, with the learned potential PET-MAD choosing the steps, 11 runs (80 to 95 atoms): 132 to 598 s each on 16 vCPUs (AMD EPYC, Intel Xeon).", "r²SCAN+rVV10 single point, with a search for lower electronic states, 12 runs (80 to 95 atoms): 464 to 1,737 s each on 16 vCPUs (AMD EPYC, Intel Xeon).", "r²SCAN+rVV10 relaxation of a molecule in the DFT code, with the learned potential PET-MAD choosing the steps (15 atoms): 24 s on 8 vCPUs (AMD EPYC).", "r²SCAN+rVV10 single point of a molecule in the DFT code, with a search for lower electronic states (15 atoms): 36 s on 8 vCPUs (AMD EPYC).", "search for the step's paths with the learned potential PET-MAD and D3(BJ), 3 runs (95 atoms): 2,312 to 4,223 s each on 16 vCPUs (AMD EPYC, Intel Xeon).", "r²SCAN+rVV10 search for saddles and their ends in the DFT code, with the learned potential PET-MAD choosing the steps, 2 runs (95 atoms): 2,385 to 3,912 s each on 32 vCPUs (Intel Xeon).", "rev-vdW-DF2 single point of a molecule in the DFT code, with a search for lower electronic states (15 atoms): 18 s on 8 vCPUs (AMD EPYC).", "optB88-vdW single point of a molecule in the DFT code, with a search for lower electronic states (15 atoms): 19 s on 8 vCPUs (AMD EPYC).", "RPBE single point of a molecule in the DFT code, with a search for lower electronic states (15 atoms): 11 s on 8 vCPUs (AMD EPYC).", "rev-vdW-DF2 single point, with a search for lower electronic states, 3 runs (80 to 95 atoms): 262 to 315 s each on 16 vCPUs (AMD EPYC).", "optB88-vdW single point, with a search for lower electronic states, 3 runs (80 to 95 atoms): 300 to 681 s each on 16 vCPUs (AMD EPYC, Intel Xeon).", "RPBE single point, with a search for lower electronic states, 3 runs (80 to 95 atoms): 219 to 716 s each on 16 vCPUs (AMD EPYC, Intel Xeon).", "rev-vdW-DF2 single points on 3 structures in the DFT code, with a search for lower electronic states, 2 runs (95 atoms): 776 s each on 16 vCPUs (AMD EPYC).", "optB88-vdW single points on 3 structures in the DFT code, with a search for lower electronic states, 2 runs (95 atoms): 2,335 to 3,222 s each on 16 vCPUs (Intel Xeon).", "RPBE single points on 3 structures in the DFT code, with a search for lower electronic states, 2 runs (95 atoms): 907 to 2,666 s each on 16 vCPUs (Intel Xeon).", "r²SCAN+rVV10 force constants by finite differences in the DFT code, 10 runs (80 to 95 atoms): 421 to 4,677 s each on 16 vCPUs (AMD EPYC, Intel Xeon).", "r²SCAN+rVV10 force constants by finite differences in the DFT code (15 atoms): 335 s on 8 vCPUs (AMD EPYC)."]}